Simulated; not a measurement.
{"material": "amorphous P₁₁Se₆₂S₂₇", "nominal_atomic_percent": {"P": 11.0, "S": 27.0, "Se": 62.0}, "how_its_cells_were_made": "A learned potential (a NEP) cooled 6 melts of about 100 atoms (starting temperature 1200 K) at 0.7 K/ps, under 0.3 GPa, and another, PET-MAD, annealed them. VASP, in r²SCAN+rVV10 without spin, then relaxed each glass's atoms and volume at 0 K. The melts were cooled under a load, which was chosen to bring six trial glasses near their measured densities. So fast a quench leaves more disorder than a real glass has, and the composition may really crystallise or unmix.", "cells": 6, "density": {"method": "The volume that VASP's r²SCAN+rVV10 gave after the learned potential's quench.", "known_error": "It was about 4% under the measured density in 32 chalcogenide glasses and films.", "g_per_cm3": 3.41}, "thermal_conductivity": {"method": "Calculated by the harmonic theory of Allen and Feldman, in r²SCAN+rVV10 without spin, by our plane-wave PAW DFT code. That relaxed each cell's atoms again at its volume, to 0.003 eV/Å, and found its force constants by perturbation theory, at 300 eV and Γ. They were interpolated to 4×4×4 wavevectors, with the long-ranged forces of the Born charges. A mode's diffusivity sums its couplings to the others by the heat flux, and we gave that sum's delta function a Gaussian's standard deviation of 0.43 to 0.46 meV, which is four spacings of the lower half of the modes. The modes have Bose–Einstein statistics, and the structure is frozen at every temperature. Anharmonicity, the long free paths of sound waves, any electrons' heat and a film's interfaces are left out.", "known_error": "It usually reads low, and it failed its check on changes. For about 35 chalcogenide glasses and films at room temperature, it gave a median of about 0.75 of the measured value, and 0.6 to 1.15 for eight in ten. Most bulk selenides read about 0.7, as did Ge₂Sb₂Te₅, the best-measured film, while one laboratory's films and two Te-rich glasses mostly read high. It followed the changes among bulk Ge–Ga–Se glasses, but among like tellurides it did worse than assuming none. Other temperatures are unchecked, and many such glasses soften or crystallise below 600 K.", "numerical_tests": "In tests on about ten chalcogenide cells, another k-point moved the value at 300 K by up to 4%, and the recommended 500 eV by about 1% at most. Leaving out the Born charges' forces lowered it by 2 to 6%. VASP's force constants, with our own sum, gave 7% more in one cell. Twice the atoms moved GeSe₂'s by −1 ± 3%.", "cautions": ["Some of these results are doubtful; see the notes after them."], "at_300_k_w_per_m_k": 0.126, "its_standard_error_over_the_cells": 0.002, "by_cell_at_300_k_w_per_m_k": {"1": 0.118, "2": 0.13, "3": 0.126, "4": 0.132, "5": 0.123, "6": 0.129}, "thermal_diffusivity_at_300_k_mm2_per_s": 0.0989, "by_temperature_w_per_m_k": {"100 K": 0.117, "150 K": 0.122, "200 K": 0.124, "250 K": 0.126, "300 K": 0.126, "400 K": 0.127, "500 K": 0.127, "600 K": 0.127}, "notes_on_the_results": {"cautions": ["In cells 3, 4 and 6, some interpolated modes away from Γ are imaginary, and are left out."]}}, "minimum_thermal_conductivity": {"method": "Cahill and Pohl's formula, for comparison, with the speeds of sound from Voigt's averages of VASP's r²SCAN+rVV10 elastic constants. For those a learned potential proposed how the ions follow a strain.", "known_error": "It reads high. For about 35 chalcogenides, the value at 300 K was a median 1.3 times the measured one, and 1.1 to 2.1 for eight in ten. Such cells' Young's moduli average about 14% under the measured ones, so the speeds are probably a little low.", "longitudinal_and_transverse_speeds_km_per_s": [2.13, 1.12], "at_300_k_w_per_m_k": 0.25, "at_high_temperature_w_per_m_k": 0.25}, "thermodynamics": {"method": "Our harmonic sums over the same r²SCAN+rVV10 modes of our DFT code, at constant volume.", "known_error": "They weren't checked against measurements. They leave out anharmonicity, expansion, the glass transition and the configurational entropy.", "heat_capacity_j_per_g_k": {"100 K": 0.257, "150 K": 0.311, "200 K": 0.343, "250 K": 0.362, "300 K": 0.374, "400 K": 0.388, "500 K": 0.395, "600 K": 0.399}, "vibrational_entropy_at_300_k_j_per_k_and_mole_of_atoms": 39.1, "zero_point_energy_mev_per_atom": 33.3}, "vibrations": {"method": "Our sums over the same harmonic r²SCAN+rVV10 modes and Allen–Feldman diffusivities of our DFT code, with the cells pooled. A participation ratio is 1 where all atoms share a mode's energy equally.", "known_error": "They weren't checked against measurements. In four cells of various glasses, VASP's wavenumbers agreed within about 5 cm⁻¹ (root mean square). So small a cell describes the lowest band poorly, and overstates a localised mode's participation ratio.", "columns": ["per cent of the modes", "their mean diffusivity in mm²/s", "per cent of the conductivity at 300 K", "their mean participation ratio at Γ", "per cent of the infrared intensity at Γ, by the Born charges of every cell"], "by_wavenumber_per_cm": {"0 to 50": [18.4, 0.275, 55.9, 0.42, 0.9], "50 to 100": [20.8, 0.136, 31.0, 0.39, 3.5], "100 to 150": [14.3, 0.057, 8.7, 0.25, 4.0], "150 to 200": [9.1, 0.018, 1.7, 0.11, 3.6], "200 to 250": [9.0, 0.01, 0.9, 0.08, 5.2], "250 to 300": [7.8, 0.007, 0.5, 0.07, 3.5], "300 to 350": [6.0, 0.008, 0.4, 0.04, 11.2], "350 to 400": [6.8, 0.008, 0.5, 0.04, 17.4], "400 to 450": [2.8, 0.01, 0.2, 0.04, 15.5], "450 to 500": [2.4, 0.004, 0.1, 0.04, 6.8], "500 to 550": [1.0, 0.008, 0.1, 0.03, 7.8], "550 to 600": [0.1, 0.001, 0.0, 0.02, 0.3], "600 to 650": [0.2, 0.008, 0.0, 0.02, 3.3], "650 to 700": [0.9, 0.01, 0.0, 0.03, 13.9], "700 to 750": [0.3, 0.003, 0.0, 0.02, 3.1]}}, "dielectric_response": {"method": "Perturbation theory in r²SCAN+rVV10 by our DFT code, on one shifted k-point, with the ions' part from the harmonic modes at Γ. One soft mode can dominate that part in a cell, so these are medians over every cell.", "known_error": "These weren't checked against measurements, and defect levels in a quenched cell's gap can inflate them. In 99 chalcogenide cells the electronic constant was a median 6% above that of a method in VASP, and the static one 9%.", "electronic_dielectric_constant": 6.21, "static_dielectric_constant": 8.18, "mean_born_charges_e": {"P": 1.98, "S": -0.69, "Se": -0.05}}, "run_times": ["r²SCAN+rVV10 relaxation, perturbation theory with a field and Allen–Feldman sums in our DFT code, 6 runs (96 to 102 atoms): 839 to 1,156 s each on 16 vCPUs (AMD EPYC)."]}